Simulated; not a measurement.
{"formula": "Eu3InO", "space_group": "Pm-3m", "property": "dilute substitutional solute", "of": {"solute": "Co"}, "method": {"name": "r²SCAN+rVV10 supercell, relaxed in a fixed cell and corrected for its strain", "program": "dft", "known_error": "In pure non-magnetic metals, plain r²SCAN missed 22 measured heats of solution by 0.13 eV on average and up to 0.5, 32 changes of volume by 0.6 Å³ and up to 3.8, with transition metals' the worst, and 18 bindings with a vacancy by 0.07 eV and up to 0.2, and all three heats at saturation were 0.3 to 0.7 eV too high; no compound was checked; no magnet was checked in this functional."}, "notes": ["One atom of Co took the place of one of In or O or Eu in a ferromagnetic supercell of 50 atoms that repeats every 11.2 Å, and the atoms were relaxed in the fixed cell. Each of three unlike sites was calculated.", "The remaining notes are on the crystal's structure and ground state.", "r²SCAN puts Eu's filled 4f levels too high, which narrows the gap of a compound of divalent Eu or closes it, and its volume can be 5% too small. It also binds trivalent Eu too weakly, by about 0.6 eV for each Eu atom beyond its usual error, in our test against measurement."], "caution": "The crystal's structure or ground state is in some doubt; see the notes after the results.", "values": {"replaces": "In", "heat_of_solution_from_its_element_eV": 0.73, "chemical_potential_of_the_replaced_atom_for_that_heat_from_its_element_eV": -1.59, "heat_of_solution_at_saturation_eV": 0.73, "change_of_volume_Å3_per_solute_atom": -6.8, "solute_moment_μB": -1.8}, "structure": {"cell": {"a": 4.996}, "sites": [["Eu", "3c", 0, 0.5, 0.5], ["In", "1a", 0, 0, 0], ["O", "1b", 0.5, 0.5, 0.5]], "relaxed_in": "r²SCAN+rVV10", "starting_structure": "a calculated one from the Materials Project"}, "ground_state": {"method": "r²SCAN+rVV10", "program": "dft", "energy_above_hull_meV_per_atom": 0, "magnetic_order": "ferromagnetic", "kind_of_order_is_decided_in_this_method": false}, "notes_on_the_results": {"notes": ["Its heat of solution on In is 0.73 eV, counted from ferromagnetic fcc Co (space group Fm-3m, lower in r²SCAN+rVV10 than its usual form). That is for the growth of the host that favours the solute most, with a chemical potential, counted from the element at 0 K, of −1.59 eV for In, in equilibrium with elemental Eu and solid EuO from the Materials Project. The heat would be 2.13 eV on O and 2.32 eV on Eu, in the growth that favours each. So those differences needn't be site preferences. The Co prefers the site of In to that of O by 1.49 eV where the host is grown poorest in In, the site of In to that of O by 1.31 eV where it is poorest in O, and the site of In to that of Eu by 0.87 eV where it is poorest in Eu. None of the compounds of Co that were calculated would form first in that growth, so the heat at saturation is the same. The higher the heat at saturation, the less dissolves. r²SCAN puts the magnetic metal Co too low in energy beside many of its compounds, so a heat that is counted from it may be some tenths of an eV too high, above all where the solute loses its moment.", "With the Co on In, relaxing moves the nearest atoms: 12 Eu by 0.05 Å inwards. The Co stays on the site, and as nearest neighbours has 12 Eu at 3.48 Å. By the cell's stress and the host's bulk modulus, each atom of Co would shrink the crystal by 6.8 Å³, or 27% of a mean atom's volume. The Co has a moment of 1.83 μB, against the host's. It changes the crystal's net moment by −0.54 μB.", "On O the Co would change the volume by +25.8 Å³, has a moment of 1.05 μB against the host's, and has 6 Eu at 2.63 Å. On Eu it would change the volume by −15.1 Å³, has a moment of 2.05 μB against the host's, and has 2 O at 2.64 Å.", "No site between the atoms was calculated. Each cell was relaxed again after the Co had been pushed 0.3 Å off its place, so that no symmetry could hold it. That gained no more than 0.02 eV. A lower form may still have been missed. Zero-point motion and the entropy of vibrations are left out.", "The remaining notes are on the crystal's structure and ground state.", "The magnetic order is undecided, since the lowest states are too close to rank with confidence.", "r²SCAN+rVV10 can choose the wrong magnetic order in a metal."]}, "run_times": {"this_property": ["Choice of a supercell: 2 s on 16 vCPUs (AMD EPYC).", "r²SCAN+rVV10 single point, 3 runs (5 atoms, 1,440 k-points, spin-polarised): 1.7 to 2.3 min each on 4 vCPUs (Intel Xeon), summing to 6.3 min.", "r²SCAN+rVV10 single point, 9 runs (50 atoms, spin-polarised): from 2.5 min (18 k-points) to 22 min (144 k-points) on 16 vCPUs (Intel Xeon), summing to 69 min.", "r²SCAN+rVV10 relaxation in a fixed cell, 9 runs (50 atoms, 18 k-points, spin-polarised): from 3.5 min (4 steps) to 8.0 min (5 steps) on 16 vCPUs (Intel Xeon), summing to 51 min.", "Together these used 32 vCPU-hours.", "Its runs, timed or not, include those on the perfect crystal, but not any shared ones behind its elements' energies and its competing phases."]}}